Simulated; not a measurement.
{"formula": "RbAgZrSeS2", "space_group": "P2_1/m", "property": "phonon spectrum", "method": {"name": "harmonic phonons by finite displacements in r²SCAN+rVV10", "program": "The DFT code for the forces and phonopy 4.13 for the interpolation, with our own scripts for the force constants and sums", "known_error": "In our tests of r²SCAN on insulators without moments, the highest optical frequency at Γ, without any longitudinal shift, was typically 1.3% from the measured one (91 crystals) and the entropy at 298 K 1.2% (62), with nine in ten within about 6 and 4%, but one soft polar mode was 30% too low."}, "notes": ["The force constants are from frozen waves at 8 distinct wavevectors, on a superlattice that is at least 7 Å across.", "The LO–TO splitting is from Born charges and ε∞ found by perturbation theory with r²SCAN.", "The optical frequencies at Γ are without the shift of the longitudinal modes.", "On a superlattice under 10 Å across the displacements may be off by 5% or more, since it has few of the long waves on which they rest.", "The sums over the modes are given whether or not the crystal survives to each temperature, and leave out anharmonicity and thermal expansion.", "An instability between the calculated wavevectors could be missed, as could a weak one to a uniform strain.", "The Debye temperature is that of a Debye spectrum with the same mean frequency, and can lie far from the usual one, which rests on the sound waves.", "The dispersion's lines are in the reciprocal axes of the conventional cell, and run from Γ up to the wave that doubles the primitive cell. A point with * is interpolated, which is least sure for the lowest branches, and can make a real mode imaginary. At ζ = 0 the longitudinal modes have their shift for that direction. On a superlattice under 10 Å across, a low mode with * can be off by half or more, as one was in our test of HfVGe.", "Wavevectors q are in the reciprocal axes of the conventional cell.", "The remaining notes are on the crystal's structure and ground state.", "r²SCAN+rVV10 puts Cu's and Ag's filled d levels too high, so such a compound's gap is typically 0.6 to 1.1 eV too narrow, and can close."], "values": {"has_imaginary_modes": false, "highest_frequency_cm-1": 334, "optical_frequencies_at_gamma_cm-1": [45, 52, 61, 64, 68, 70, 73, 79, 81, 94, 98, 100, 112, 113, 124, 145, 146, 148, 165, 166, 185, 192, 211, 225, 233, 244, 246, 257, 262, 292, 297, 310, 313], "highest_longitudinal_frequency_at_gamma_cm-1": 334, "frequencies_at_zone_boundary_cm-1": {"q = (1/2, 0, 1/2)": [20, 32, 43, 50, 62, 62, 63, 65, 72, 73, 74, 88, 93, 97, 103, 109, 113, 124, 141, 145, 148, 165, 165, 184, 192, 210, 226, 233, 244, 246, 259, 265, 294, 308, 312, 320], "q = (0, 0, 1/2)": [29, 29, 38, 45, 58, 62, 64, 67, 68, 70, 79, 82, 82, 93, 104, 109, 113, 124, 141, 147, 157, 166, 167, 184, 201, 223, 225, 237, 243, 246, 257, 278, 292, 298, 311, 330], "q = (1/2, 0, 0)": [32, 37, 40, 52, 55, 66, 67, 69, 69, 70, 79, 82, 92, 92, 95, 106, 113, 124, 141, 147, 155, 166, 167, 183, 202, 216, 226, 239, 241, 246, 261, 269, 293, 305, 316, 327], "q = (0, 1/2, 1/2)": [45, 45, 58, 58, 63, 63, 83, 83, 86, 86, 94, 94, 99, 99, 119, 119, 152, 152, 161, 161, 175, 175, 193, 193, 218, 218, 225, 225, 256, 256, 264, 264, 291, 291, 305, 305], "q = (1/2, 1/2, 1/2)": [46, 46, 57, 57, 63, 63, 82, 82, 86, 86, 95, 95, 101, 101, 120, 120, 151, 151, 162, 162, 174, 174, 192, 192, 221, 221, 223, 223, 256, 256, 266, 266, 289, 289, 305, 305], "q = (0, 1/2, 0)": [49, 49, 55, 55, 63, 63, 84, 84, 88, 88, 91, 91, 100, 100, 118, 118, 152, 152, 162, 162, 176, 176, 193, 193, 220, 220, 223, 223, 255, 255, 264, 264, 291, 291, 306, 306], "q = (1/2, 1/2, 0)": [49, 49, 54, 54, 64, 64, 86, 86, 89, 89, 93, 93, 97, 97, 118, 118, 152, 152, 161, 161, 173, 173, 193, 193, 218, 218, 225, 225, 256, 256, 266, 266, 289, 289, 305, 305]}, "dispersion_cm-1": {"(ζ, 0, 0)": {"ζ = 0": [0, 0, 0, 45, 52, 61, 64, 67, 71, 73, 79, 81, 94, 98, 100, 113, 116, 124, 146, 148, 155, 165, 167, 185, 205, 211, 225, 242, 244, 246, 257, 271, 292, 304, 310, 327], "ζ = 1/4*": [21, 25, 32, 43, 58, 58, 66, 67, 72, 73, 78, 81, 93, 94, 100, 110, 114, 124, 144, 147, 156, 166, 166, 184, 203, 213, 226, 240, 243, 246, 259, 270, 293, 304, 313, 327], "ζ = 1/2": [32, 37, 40, 52, 55, 66, 67, 69, 69, 70, 79, 82, 92, 92, 95, 106, 113, 124, 141, 147, 155, 166, 167, 183, 202, 216, 226, 239, 241, 246, 261, 269, 293, 305, 316, 327]}, "(0, ζ, 0)": {"ζ = 0": [0, 0, 0, 45, 52, 61, 64, 67, 70, 73, 80, 81, 94, 98, 100, 111, 113, 128, 145, 146, 148, 167, 185, 192, 211, 224, 233, 244, 246, 257, 262, 292, 293, 297, 310, 313], "ζ = 1/4*": [37, 46, 51, 53, 62, 63, 69, 78, 81, 83, 85, 94, 103, 107, 113, 128, 139, 146, 146, 154, 157, 162, 191, 198, 218, 218, 227, 232, 243, 257, 277, 281, 285, 296, 297, 311], "ζ = 1/2": [49, 49, 55, 55, 63, 63, 84, 84, 88, 88, 91, 91, 100, 100, 118, 118, 152, 152, 162, 162, 176, 176, 193, 193, 220, 220, 223, 223, 255, 255, 264, 264, 291, 291, 306, 306]}, "(0, 0, ζ)": {"ζ = 0": [0, 0, 0, 45, 52, 61, 64, 67, 72, 73, 79, 81, 94, 98, 101, 112, 113, 124, 146, 148, 155, 165, 167, 185, 208, 211, 225, 237, 244, 246, 257, 278, 292, 298, 310, 333], "ζ = 1/4*": [16, 22, 36, 39, 55, 56, 66, 66, 71, 72, 79, 80, 92, 94, 104, 111, 113, 124, 144, 147, 157, 166, 166, 185, 202, 219, 225, 237, 244, 246, 257, 278, 292, 298, 310, 332], "ζ = 1/2": [29, 29, 38, 45, 58, 62, 64, 67, 68, 70, 79, 82, 82, 93, 104, 109, 113, 124, 141, 147, 157, 166, 167, 184, 201, 223, 225, 237, 243, 246, 257, 278, 292, 298, 311, 330]}}, "density_of_states": {"bin_width_cm-1": 20, "percent_of_modes": [0, 3, 10, 11, 13, 8, 4, 9, 5, 5, 4, 7, 6, 4, 6, 5, 0]}, "mean_frequency_cm-1": 157, "mean_frequency_by_element_cm-1": {"Rb": 76, "Ag": 95, "Zr": 153, "Se": 137, "S": 240}, "debye_temperature_of_the_mean_frequency_K": 301, "widest_gap_cm-1": 0, "zero_point_energy_meV_per_atom": 29.1, "vibrational_free_energy_meV_per_atom": {"50 K": 28, "100 K": 23, "200 K": 1, "298 K": -33, "600 K": -178, "1000 K": -429}, "vibrational_entropy_J_per_K_mol_atoms": {"50 K": 5.5, "100 K": 14.3, "200 K": 27.9, "298 K": 37.0, "600 K": 53.9, "1000 K": 66.5}, "isochoric_heat_capacity_J_per_K_mol_atoms": {"50 K": 9.0, "100 K": 16.5, "200 K": 22.0, "298 K": 23.5, "600 K": 24.6, "1000 K": 24.8}, "isochoric_specific_heat_at_298_K_J_per_g_K": 0.33, "mean_on_site_force_constant_N_per_m": {"Rb": 32, "Ag": 74, "Zr": 155, "Se": 100, "S": 116}, "rms_displacement_along_one_axis_at_298_K_Å": {"Rb": 0.141, "Ag": 0.131, "Zr": 0.095, "Se": 0.111, "S": 0.096}, "rms_displacement_along_one_axis_at_0_K_Å": {"Rb": 0.053, "Ag": 0.047, "Zr": 0.04, "Se": 0.045, "S": 0.051}, "rms_displacement_by_axis_at_298_K_Å": {"Rb": {"a": 0.134, "b": 0.123, "c": 0.146}, "Ag": {"a": 0.156, "b": 0.119, "c": 0.128}, "Zr": {"a": 0.106, "b": 0.083, "c": 0.1}, "Se": {"a": 0.123, "b": 0.109, "c": 0.101}, "S": {"a": 0.099, "b": 0.087, "c": 0.102}}}, "structure": {"cell": {"a": 8.431, "b": 3.875, "c": 9.784, "beta": 110.69}, "sites": [["Rb", "2e", 0.235, 0.25, 0.2583], ["Ag", "2e", 0.0718, 0.25, 0.6066], ["Zr", "2e", 0.6836, 0.25, 0.1522], ["Se", "2e", 0.7297, 0.25, 0.4353], ["S", "2e", 0.1223, 0.25, 0.8734], ["S", "2e", 0.5347, 0.25, 0.8693]], "relaxed_in": "r²SCAN+rVV10", "starting_structure": "a calculated one from the Open Quantum Materials Database"}, "ground_state": {"method": "r²SCAN+rVV10", "program": "dft", "energy_above_hull_meV_per_atom": 0, "magnetic_order": "none"}, "notes_on_the_results": {"notes": ["The zone's boundary is listed only where a wave doubles the cell. The softest mode there has 30% of its kinetic energy on Ag, 24% on Se, 24% on Zr and 14% on S.", "The spectrum has no gap wider than 6 cm⁻¹."]}, "run_times": {"this_property": ["r²SCAN+rVV10 single point, 97 runs: from 18 s (12 atoms, 192 k-points) to 97 s (24 atoms, 96 k-points) on 16 vCPUs (Intel Xeon), summing to 90 min.", "r²SCAN DFPT permittivity and Born charges with their ground state (12 atoms, 140 k-points, further k-points of its own for the field's response): 3.4 min on 16 vCPUs (Intel Xeon).", "phonopy, phonon spectrum and thermal properties from given force constants (12 atoms): 3 s on 4 vCPUs (AMD EPYC).", "phonopy, phonon density of states from given force constants (12 atoms): 2 s on 4 vCPUs (AMD EPYC).", "phonopy, phonon dispersion from given force constants (12 atoms): 1 s on 4 vCPUs (AMD EPYC).", "Together these used 25 vCPU-hours."]}}